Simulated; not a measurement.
{"formula": "Cu2HfSe3", "space_group": "C2/m", "property": "point defect", "of": {"defect": "Se vacancy", "site": ["Se", "4i", 0.4161, 0, 0.6451]}, "method": {"name": "DD-RSH-CAM supercell at one k-point, with the atoms held where r²SCAN left them after a search in PBEsol, and corrected for its size", "program": "VASP 6.6.1, with our DFT code for the band gap and the permittivities, our DFT code for the step to the valence-band top, and pydefect 0.10.1 for the correction", "known_error": "Seven anion vacancies' levels were 0.2 eV from measured ones on average. Any check of this hybrid's levels against measurement, here or in the notes, used r²SCAN's step from the supercell's highest filled level to the valence-band top. None was repeated with the hybrid's own step, which is used here. That step is calculated in our DFT code, and is taken to be the same in VASP."}, "notes": ["The remaining notes are on the crystal's structure and ground state.", "r²SCAN puts Cu's and Ag's filled d levels too high, so such a compound's gap is typically 0.6 to 1.1 eV too narrow, and can close."], "caution": "Some of these results are doubtful; see the notes after them.", "structure": {"cell": {"a": 19.151, "b": 3.855, "c": 6.842, "beta": 96.83}, "sites": [["Cu", "4i", 0.045, 0, 0.1596], ["Cu", "4i", 0.2906, 0, 0.5587], ["Hf", "4i", 0.3524, 0, 0.9525], ["Se", "4i", 0.0848, 0, 0.8328], ["Se", "4i", 0.2459, 0, 0.2153], ["Se", "4i", 0.4161, 0, 0.6451]], "relaxed_in": "r²SCAN", "starting_structure": "a calculated one, made by putting other elements into a structure from the Materials Project or the Crystallography Open Database and relaxing it with the learned potential PET-OMat"}, "values": {"host_band_gap_eV": 1.46, "stable_charges": [2, 0], "transition_levels": [{"charges": "+2/0", "above_valence_band_eV": 0.64, "below_conduction_band_eV": 0.82}]}, "ground_state": {"method": "r²SCAN", "program": "our DFT code", "energy_above_hull_meV_per_atom": 0, "magnetic_order": "none"}, "notes_on_the_results": {"notes": ["Charges from +2 to −2 were calculated, in a supercell of 48 atoms whose images lie 10.3 Å apart. There, at one mean-value k-point, away from Γ, VASP relaxed 15 defect structures with PBEsol, and then, with r²SCAN, the best at each charge that the defect held. A relaxation stops, often at its first step in the second functional, once it is predicted to gain under 4 meV more in the first or 8 meV in the second, and that gain is counted. One that runs out of steps may have up to 50 meV left. The size correction (after Kumagai and Oba) uses a static permittivity of 10 to 22 by axis. Of three sites it is on the one that is lowest at a charge of +2, by 0.67 and 0.89 eV in PBEsol. Its other charges were started only there, and on another site its levels may differ.", "VASP then ran DD-RSH-CAM on four of the defect's structures and on the perfect cell, with the atoms held. Those are the states that were stable in r²SCAN or might become so, and the hybrid hasn't tested any other charge. The valence-band top is the perfect cell's highest level, moved by DD-RSH-CAM's own step from its k-point to the true top, and the gap of 1.5 eV is DD-RSH-CAM's by our DFT code. These values leave out spin–orbit coupling, which narrows the ground state's gap by 0.04 eV. The step from the perfect cell's highest filled level to the valence-band top is 0.25 eV, by two DD-RSH-CAM runs in our DFT code on r²SCAN's structures: the perfect supercell at its one k-point, and the crystal's own cell on a k-mesh. Having only one k-point shifts that level, usually downwards through the exact exchange, and counting the step from it cancels that error. DD-RSH-CAM's share of exact exchange falls from 100% at short range to 10% at long range, which is the inverse of the crystal's electronic permittivity, and is half way between at 0.4 Å. Where a band edge is made of d levels whose shell isn't full, DD-RSH-CAM's gap can be far too wide: by 1 to 3 eV in the monoxides from MnO to NiO (Liu et al., 2020, J. Phys.: Condens. Matter 32, 015502). In our tests it is 0.7 eV too wide in TiO₂, whose shell is empty, and in LiCoO₂, whose cobalt has no moment, it is 6.5 eV where HSE06 gives 4.2. In our tests DD-RSH-CAM gives Cu₂O its measured gap, but makes those of CuCl, CuBr and CuI 0.5 to 0.8 eV too wide.", "As the Fermi level rises through the gap, the defect's charge goes from +2 to 0. (+2/0) lies 0.64 eV above the valence-band top and 0.82 eV below the conduction-band bottom. It takes more than one electron at once (negative U), and there the charge +1 lies 0.39 eV higher. No negative state was found to be stable in the gap (though the crossing (0/−1) lies only 0.38 eV inside the conduction band).", "Counting from the valence-band top, the study from r²SCAN's energies, in HSE06's gap of 1.3 eV, has (+2/0) at 0.51 eV. That puts (+2/0) 0.76 eV below HSE06's conduction-band bottom.", "At a charge of +2, its 3 nearest Cu (at first 2.41 Å away) move about 0.45 Å outwards, and its nearest Hf (at first 2.55 Å away) moves about 0.5 Å outwards. At a charge of 0, one Cu atom nearby moves 2.3 Å, into the empty site, and then has 2 Cu at 2.41 Å and 1 Hf at 2.70 Å.", "At a charge of −1, DD-RSH-CAM leaves a force of 1.0 eV/Å, net of any in the perfect cell, on an atom of a localised state that misses being stable by 0.38 eV, so that state might gain up to some tenths of an eV by relaxing.", "At a charge of 0 it has in effect become Cu on Se's site beside a vacancy of Cu. No barrier to that change was calculated, so a plain vacancy may persist, with other levels. Only the nearest neighbours are listed, so longer bonds may be left out."]}, "run_times": {"this_property": ["Our DFT code, r²SCAN DFPT permittivity and Born charges with their ground state (12 atoms, 135 k-points, 600-point k-mesh for the density and further k-points of its own for the field's response): 3.0 min on 16 vCPUs (AMD EPYC).", "Our DFT code, RPA@r²SCAN dielectric matrix at one q-point with its ground state (12 atoms, 4 k-points, 1,046 empty bands, 150 eV screening cutoff): 38 s on 16 vCPUs (Intel Xeon).", "Our DFT code, DD-RSH-CAM single point (12 atoms, 64 k-points): 4.2 min on 16 vCPUs (Intel Xeon).", "Our DFT code, DD-RSH-CAM's screened stand-in single point with band energies (12 atoms, 64 k-points, bands at 3 k-points): 4.2 min on 16 vCPUs (Intel Xeon).", "Our DFT code, r²SCAN single point (12 atoms, 36 k-points): 31 s on 4 vCPUs (Intel Xeon).", "Our DFT code, HSE06 single point with band energies (12 atoms, 64 k-points, bands at 3 k-points): 5.1 min on 16 vCPUs (Intel Xeon).", "Our DFT code, r²SCAN single point with band energies (12 atoms, 100 k-points, bands at 4 k-points): 23 s on 4 vCPUs (Intel Xeon).", "Our DFT code, r²SCAN DFPT Γ-point phonons, permittivity and Born charges with their ground state (12 atoms, 135 k-points, 600-point k-mesh for the density and further k-points of its own for the field's response): 11 min on 16 vCPUs (Intel Xeon).", "pydefect, finite-size charge corrections, 20 runs: 2 to 3 s each on 4 vCPUs (AMD EPYC), summing to 52 s.", "Our DFT code, DD-RSH-CAM single point of the perfect supercell for the step to the valence-band top (48 atoms, 1 k-point): 30 s on 16 vCPUs (Intel Xeon).", "Our DFT code, DD-RSH-CAM single point with band edges for the step to the valence-band top (12 atoms, 84 k-points): 47 s on 16 vCPUs (Intel Xeon).", "Its runs, timed or not, include those on the perfect crystal, and the semilocal search for the defect's structures."]}}